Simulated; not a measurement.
{"formula": "Tl2AgGeCl5", "space_group": "Cmc2_1", "property": "electric field gradients and quadrupole couplings", "method": {"name": "r²SCAN+rVV10", "program": "dft", "known_error": "In our tests on 74 crystals, 83 quadrupole couplings of various elements lay typically 10% from the measured ones, and within 25% four times in five, though small ones can be far off."}, "notes": ["The gradients are for atoms at rest. Vzz is the tensor's principal value of largest size. A coupling is the size of eQVzz/h, for the isotope's tabulated quadrupole moment Q (Stone, IAEA, INDC(NDS)-0833, 2021). A site's number counts its element's sites in the structure's order.", "Spin–orbit coupling is left out, which can move the gradients at and beside Tl. In our tests it moved some heavy elements' by next to nothing, and Bi's in Bi₂Se₃ by over half.", "We haven't compared a gradient at Tl1 and Tl2 with measurement, so the known error doesn't cover it.", "The remaining notes are on the crystal's structure and ground state.", "r²SCAN+rVV10 puts Cu's and Ag's filled d levels too high, so such a compound's gap is typically 1 to 2 eV too narrow, and can close."], "structure": {"cell": {"a": 4.058, "b": 18.149, "c": 13.194}, "sites": [["Tl", "4a", 0, 0.1048, 0], ["Tl", "4a", 0, 0.1265, 0.4014], ["Ag", "4a", 0, 0.4385, 0.2295], ["Ge", "4a", 0, 0.2147, 0.6849], ["Cl", "4a", 0, 0.0431, 0.6181], ["Cl", "4a", 0, 0.2817, 0.0519], ["Cl", "4a", 0, 0.3026, 0.3251], ["Cl", "4a", 0, 0.3438, 0.6977], ["Cl", "4a", 0, 0.4994, 0.9001]], "relaxed_in": "r²SCAN+rVV10", "starting_structure": "a calculated one from the Alexandria database"}, "values": {"sites": {"Tl1": {"Vzz_1e21_V_per_m2": -8.69, "asymmetry": 0.06}, "Tl2": {"Vzz_1e21_V_per_m2": -6.13, "asymmetry": 0.66}, "Ag": {"Vzz_1e21_V_per_m2": 7.99, "asymmetry": 0.46}, "Ge": {"Vzz_1e21_V_per_m2": -9.25, "asymmetry": 0.18, "isotope": "73Ge", "quadrupole_coupling_size_MHz": 43.9, "highest_NQR_line_MHz": 7.29}, "Cl1": {"Vzz_1e21_V_per_m2": -4.39, "asymmetry": 0.16, "Vzz_axis": "at 82° to its shortest bond (to Ag)", "isotope": "35Cl", "quadrupole_coupling_size_MHz": 8.67, "highest_NQR_line_MHz": 4.36}, "Cl2": {"Vzz_1e21_V_per_m2": -7.7, "asymmetry": 0.54, "Vzz_axis": "at 84° to its shortest bond (to Ge)", "isotope": "35Cl", "quadrupole_coupling_size_MHz": 15.2, "highest_NQR_line_MHz": 7.96}, "Cl3": {"Vzz_1e21_V_per_m2": -2.57, "asymmetry": 0.28, "Vzz_axis": "along b", "isotope": "35Cl", "quadrupole_coupling_size_MHz": 5.08, "highest_NQR_line_MHz": 2.58}, "Cl4": {"Vzz_1e21_V_per_m2": 12.1, "asymmetry": 0.24, "Vzz_axis": "along b (towards a neighbouring Ge)", "isotope": "35Cl", "quadrupole_coupling_size_MHz": 23.9, "highest_NQR_line_MHz": 12.1}, "Cl5": {"Vzz_1e21_V_per_m2": 2.84, "asymmetry": 0.41, "Vzz_axis": "towards a neighbouring Ag", "isotope": "35Cl", "quadrupole_coupling_size_MHz": 5.61, "highest_NQR_line_MHz": 2.88}}}, "ground_state": {"method": "r²SCAN+rVV10", "program": "dft", "energy_above_hull_meV_per_atom": 44, "magnetic_order": "none"}, "notes_on_the_results": {"notes": ["By Löwdin's projections, Cl1's p orbital along the axis of Vzz holds 1.87 electrons, and the two across it 1.83 each on average; Cl2's p orbital along the axis of Vzz holds 1.88 electrons, and the two across it 1.74 each on average; Cl4's p orbital along the axis of Vzz holds 1.63 electrons, and the two across it 1.86 each on average. These counts move charge from anions to cations, so they compare only between sites with like neighbours, and to about 0.03 electron. In our tests such counts followed large changes of a gradient, but not always those of about 10%."]}, "run_times": {"this_property": ["r²SCAN+rVV10 single point with electric field gradients (18 atoms, 80 k-points): 16 s on 16 vCPUs (Intel Xeon).", "r²SCAN+rVV10 single point (18 atoms, 80 k-points): 35 s on 16 vCPUs (Intel Xeon).", "Together these used 14 vCPU-minutes."]}}